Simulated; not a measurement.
{"formula": "Ca2MnN3", "space_group": "Cmce", "property": "magnetic ordering temperature, exchange couplings and magnons", "method": {"name": "r²SCAN linear response, with a classical Monte Carlo", "program": "The DFT code and UppASD 6.0.2"}, "notes": ["These values belong to the calculated collinear order, which may well not be the real one, and another order would have others.", "The spins are turned slightly, with all the electrons free to relax, and the energy is mapped on E = −Σ J e·e over pairs of unit vectors, so a positive J favours parallel spins.", "The model leaves out anisotropy, which can hold a collinear order against a small gain.", "The Curie–Weiss temperature is much rougher than an ordering temperature, and can have the wrong sign where couplings compete.", "A coupling's neighbours are the number of such pairs that an atom of its first site has, on average.", "With the same couplings, quantum spins S would have mean-field and Curie–Weiss temperatures (S + 1)/S times as large as these classical ones.", "The remaining notes are on the crystal's structure and ground state.", "r²SCAN can choose the wrong magnetic order, or give one to a crystal that really has none."], "caution": "Some of these results are doubtful; see the notes after them.", "values": {"neel_temperature_K": null, "mean_field_temperature_K": null, "curie_weiss_temperature_K": -123, "model_keeps_the_order": false, "magnon_bandwidth_meV": null, "mean_spins_with_what_they_induce_μB": {"Mn": 1.72}, "chief_couplings": [{"pair": "Mn–Mn", "distance_Å": 3.39, "neighbours": 2, "spins": "opposed", "J_meV": -12.0}, {"pair": "Mn–Mn", "distance_Å": 4.61, "neighbours": 2, "spins": "opposed", "J_meV": -2.5}, {"pair": "Mn–Mn", "distance_Å": 5.4, "neighbours": 2, "spins": "parallel", "J_meV": -0.5}, {"pair": "Mn–Mn", "distance_Å": 5.58, "neighbours": 2, "spins": "parallel", "J_meV": 1.0}, {"pair": "Mn–Mn", "distance_Å": 6.36, "neighbours": 1, "spins": "parallel", "J_meV": -2.2}, {"pair": "Mn–Mn", "distance_Å": 8.35, "neighbours": 2, "spins": "opposed", "J_meV": -0.6}, {"pair": "Mn–Mn", "distance_Å": 8.35, "neighbours": 2, "spins": "parallel", "J_meV": -0.2}]}, "structure": {"cell": {"a": 5.404, "b": 10.38, "c": 11.543}, "sites": [["Ca", "8f", 0, 0.049, 0.1455], ["Ca", "8f", 0, 0.1388, 0.5764], ["Mn", "8f", 0, 0.2482, 0.3384], ["N", "8e", 0.25, 0.2964, 0.25], ["N", "8f", 0, 0.0833, 0.3643], ["N", "8f", 0, 0.1567, 0.9619]], "relaxed_in": "r²SCAN", "starting_structure": "a calculated one from the Materials Project"}, "ground_state": {"method": "r²SCAN", "program": "dft", "energy_above_hull_meV_per_atom": 0, "magnetic_order": "antiferromagnetic"}, "notes_on_the_results": {"notes": ["In this calculation it is an insulator.", "All of one atom's couplings add up to: Mn +29.4 meV. In such a sum each counts as positive where it favours this order. The model fades them out between 7 and 14 Å, and each sum is of the faded ones, though the chief couplings are given whole. In the model, parallel spins lie 31 meV per spin above this order, with the structure held.", "Cooled in UppASD, the model ends in a spiral or canted state, 0.35 meV per spin below this order. That gain is 2.3% of the cooled state's energy. In that state the Mn–Mn pairs at 5.58 Å that are parallel in this order have a mean cosine of −0.17, and the Mn–Mn pairs at 6.36 Å that are parallel in this order have a mean cosine of −0.53.", "In a classical Monte Carlo (UppASD) the cooled state orders at 47 K, against 116 K in mean field. Since that state isn't the collinear order that was calculated, neither of its temperatures is given as a value. Couplings from small turns may not hold so far from the calculated order, so they suggest only that turning some spins would lower it.", "The response is on a k-mesh of 54 points, with a smearing of 0.05 eV.", "For Cr, Mn, Fe and Ni, r²SCAN's couplings are usually too strong (judging by Alaei et al., arXiv:2504.15764). Classical spins order too low, which partly hides that in the temperature.", "The remaining notes are on the crystal's structure and ground state.", "Without a U, the gap in r²SCAN of a compound with moments on an open d shell can be several times too narrow."]}, "run_times": {"this_property": ["r²SCAN single point (48 atoms, 24 k-points, spin-polarised, light settings): 14 s on 16 vCPUs (AMD EPYC).", "r²SCAN single point with exchange couplings (48 atoms, 54 k-points, spin-polarised): 6.1 min on 16 vCPUs (Intel Xeon).", "UppASD, classical Heisenberg Monte Carlo temperature scan with the model's ground state (8 spins and 568 couplings per cell, supercells of some thousands of spins): 14 min on 2 vCPUs (AMD EPYC).", "Together these used 2.2 vCPU-hours."]}}